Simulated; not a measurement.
{"step": "SiCH2CHCH2* → CH2CHCH2* + Si*", "face": "CoSi₂(110)", "about": "Part of a network of reactions for the thermal atomic layer deposition of CoSi2 on itself. The slab was cut from the crystal at rev-vdW-DF2's lattice (a = 5.349 Å), and is 7.6 Å thick, with its lowest 60% of atoms held and Co and Si outermost. In rev-vdW-DF2 its surface energy is 16% above that of the lowest face that was tried, (111), at chemical potentials midway between those of the film's equilibria with its two neighbouring solids. In rev-vdW-DF2's tests of this slab with Cl, CO and an adatom, a finer k-mesh than the energies' moved an energy of adsorption by up to 0.03 eV (1.8%), a wider cell (where the site was the same) by 0.02 eV (1.3%), and more held layers by 0.03 eV (1.8%), where the percentages are of those energies' mean size.", "method": "Plane-wave PAW DFT in our DFT code. rev-vdW-DF2 made the structures and vibrations, from starts that learned potentials proposed, and r²SCAN+rVV10, optB88-vdW and RPBE are single points on those structures. optB88-vdW is close kin to rev-vdW-DF2, so their agreement shows little, and RPBE has no dispersion, so it binds large fragments too weakly. A star marks what is adsorbed. Each fragment is alone in its cell on a clean face, where a film that grows is crowded and rough. Energies are electronic, with no zero-point energy unless they say so. The slab is Co30Si60, with its lowest 54 atoms held, in a cell of 1.21 nm² by 25 Å, with a dipole correction. Its k-mesh is 2×2 shifted for structures and 3×3 shifted for energies, which are extrapolated from a Gaussian smearing of 0.2 eV. Each energy had a search for lower electronic states. rev-vdW-DF2's also tested for a magnet, and the other methods have spin only where it found one. Wavenumbers are with the slab held still, so by the reduced mass the stretch of a bond to one of its atoms is too low, by up to about half where that atom is much the lighter. Reactants and products are each at their lowest found, and apart, from runs that aren't among those timed here. Atoms count as bonded within 1.22 times the sum of their covalent radii plus 0.1 Å, and hollows of different stacking aren't told apart.", "search": "The learned potential PET-MAD began 18 scans and 40 guesses with the bonds half made, and refined the lowest, which it also tried at 24 other places. Another learned potential climbed from 32 copies of the lowest tops. DFT tried 2 of the lowest paths, and a lower one may exist. Moves between sites and conformers are taken to be faster than the step. One calculator jumped between all these structures, which is the likely cause of any warning on its trajectory's energy.", "known_errors": ["Against 15 barriers of small molecules on Ru, Rh, Ir and NiAl, derived from measurements (three are those of functionals that match molecular beams, one of them RPBE), the mean absolute error was 0.41 eV (46% of the mean size) in rev-vdW-DF2, 0.50 (55%) in r²SCAN+rVV10, 0.35 (39%) in optB88-vdW and 0.16 (18%) in RPBE. On average rev-vdW-DF2 put the 7 from the gas 0.56 eV (77%) too low, the 5 splittings on the surface 0.29 eV (31%) too low and the 3 recombinations 0.28 eV (22%) too high. In rev-vdW-DF2, 29 differences between them of over 0.2 eV (0.87 on average) were 58% off, and 86% had the right sign. So rev-vdW-DF2 missed our pass mark (0.2 eV and 25%, with differences under 50% off and 85% right in sign). RPBE met it. Trends between faces are barely tested. No measured case had a halogen, a precursor or a large ligand, or was on Mo or a silicide.", "A random 162 steps were searched again on PET-MAD alone, about three times as hard and from another seed. In rev-vdW-DF2 its top was over 0.1 eV lower (about 14% of a typical barrier) in 24, and that much higher in 11. Only 10 of the lower ones were converged saddles that lead to the products, and those were at most 0.5 eV lower.", "As a test of the program alone, VASP made r²SCAN+rVV10 single points on the same structures for 1099 steps of smaller fragments without spin. Its barriers differed from our DFT code's by a mean 0.004 eV (0.6% of their mean size), and by at most 0.03."], "outcome": "The top is a saddle that was converged on DFT's forces, with a negative curvature along its mode. DFT relaxations from its two sides gave the structures before and after it. Those could stop at 0.05 eV/Å, so either may be a shelf and no true minimum.", "top_above_the_reactants_eV": {"rev-vdW-DF2": 0.9, "r²SCAN+rVV10": 1.05, "optB88-vdW": 0.83, "RPBE": 1.08, "range": "0.25 eV, 26% of their mean size (0.22 eV without RPBE)"}, "reaction_energy_eV": {"rev-vdW-DF2": 0.2, "r²SCAN+rVV10": 0.15, "optB88-vdW": 0.1, "RPBE": 0.32, "range": "0.22 eV, 114% of their mean size (0.10 eV without RPBE)", "signs": "agree"}, "rates": {"about": "By transition-state theory, at kT/h over the highest in free energy of the top and the two sides, with no tunnelling, diffusion or count of equivalent paths. Where two fragments meet, a constant is per site, and is to be multiplied by both coverages. The adsorbate's atoms vibrate harmonically on a rigid slab, with imaginary modes and those under 50 cm⁻¹ raised to that, which understates the entropy of what is loosely bound.", "°C": [200, 300, 400], "forward": {"rev-vdW-DF2_zero_point_change_to_the_top_eV": -0.06, "rev-vdW-DF2_prefactor_over_the_top_at_300_°C_per_s": "3.3e+12", "log10_rate_constant_per_s": {"rev-vdW-DF2": [3.6, 5.1, 6.3], "r²SCAN+rVV10": [1.9, 3.8, 5.1], "optB88-vdW": [4.3, 5.8, 6.8], "RPBE": [1.7, 3.6, 4.9], "range": [2.6, 2.2, 1.9], "range_without_RPBE": [2.4, 2.0, 1.7]}}, "backward": {"rev-vdW-DF2_zero_point_change_to_the_top_eV": -0.04, "rev-vdW-DF2_prefactor_over_the_top_at_300_°C_per_s": "6.4e+12", "log10_rate_constant_per_s": {"rev-vdW-DF2": [5.8, 7.0, 7.9], "r²SCAN+rVV10": [3.5, 5.2, 6.3], "optB88-vdW": [5.4, 6.7, 7.7], "RPBE": [5.1, 6.5, 7.4], "range": [2.3, 1.8, 1.6], "range_without_RPBE": [2.3, 1.8, 1.6]}}}, "in_rev-vdW-DF2": {"apart": {"SiCH2CHCH2*": "C to 1 Co (×2); Si to 2 Co and 4 Si", "CH2CHCH2*": "C to 1 Co and 1 Si; C to 1 Co; C to 1 Si", "Si*": "Si to 2 Co and 2 Si"}, "along_the_path": {"before": {"eV_against_the_top_on_the_structures_mesh": -0.34, "parting_C6–Si9_Å": 1.93, "bonded": "C to 1 Si; C to 1 Co; Si to 1 Co and 3 Si"}, "top": {"eV_against_the_top_on_the_structures_mesh": 0.0, "parting_C6–Si9_Å": 2.07, "bonded": "C to 1 Si; C to 1 Co; Si to 1 Co and 2 Si"}, "after": {"eV_against_the_top_on_the_structures_mesh": -0.41, "parting_C6–Si9_Å": 3.51, "bonded": "C to 1 Si; C to 1 Co (×2); Si to 1 Co and 2 Si"}}, "at_the_top": {"bonds_to_the_slab_Å": {"C1–Si(s)": [1.94], "C4–Co(s)": [2.09], "Si9–Co(s)": [2.39], "Si9–Si(s)": [2.47, 2.55]}, "own_bonds_Å": {"C1–H2": 1.1, "C1–H3": 1.1, "C1–C4": 1.5, "C4–H5": 1.09, "C4–C6": 1.48, "C6–H7": 1.1, "C6–H8": 1.1, "C6–Si9": 2.07}, "bader_charge_e": -0.52, "bader_charges_e": {"C1": -0.59, "H2": 0.03, "H3": 0.03, "C4": -0.13, "H5": 0.03, "C6": -0.45, "H7": 0.04, "H8": 0.04, "Si9": 0.5}, "work_function_eV": {"clean": 5.09, "with_it": 4.53}, "d_band_centre_of_the_bonded_atoms_when_clean_eV": -1.17, "largest_move_of_a_slab_atom_Å": 0.27, "wavenumbers_cm-1": "152i 113 130 148 201 233 323 378 442 543 653 710 782 906 973 1014 1055 1100 1176 1297 1362 1376 2910 2942 2995 3008 3018", "structure_Å": "C1 0.00 0.00 1.91; H2 0.95 0.45 2.23; H3 -0.83 0.46 2.46; C4 -0.01 -1.50 1.97; H5 0.98 -1.94 2.08; C6 -1.11 -2.22 2.65; H7 -1.62 -1.57 3.38; H8 -0.80 -3.17 3.10; Si9 -2.80 -2.72 1.55; Si(s) -0.42 0.13 0.02; Co(s) -0.87 -2.24 0.22; Si(s) -2.84 -0.78 0.02; Si(s) -1.70 -4.44 0.02"}}, "run_times": ["a search for a fragment's poses with the learned potential PET-MAD (99 atoms): 941 s on 16 vCPUs (Intel Xeon).", "a search for a step's saddles with the learned potential PET-MAD (99 atoms): 2,048 s on 16 vCPUs (AMD EPYC).", "rev-vdW-DF2 search for a saddle and its ends in our DFT code, with the learned potential PET-MAD choosing the steps, 2 runs (99 atoms): 248 to 1,523 s each on 16 vCPUs (AMD EPYC, Intel Xeon).", "rev-vdW-DF2 relaxation of a slab in our DFT code (90 atoms): 25 s on 16 vCPUs (AMD EPYC).", "rev-vdW-DF2 single point on a slab in our DFT code, with a search for lower electronic states, 3 runs (90 to 99 atoms): 59 to 802 s each on 16 vCPUs (AMD EPYC, Intel Xeon).", "r²SCAN+rVV10 single point on a slab in our DFT code, with a search for lower electronic states, 2 runs (90 to 99 atoms): 132 to 202 s each on 16 vCPUs (AMD EPYC).", "optB88-vdW single point on a slab in our DFT code, with a search for lower electronic states, 2 runs (90 to 99 atoms): 76 to 154 s each on 16 vCPUs (AMD EPYC, Intel Xeon).", "RPBE single point on a slab in our DFT code, with a search for lower electronic states, 2 runs (90 to 99 atoms): 38 to 45 s each on 16 vCPUs (AMD EPYC).", "searches for saddles and their ends with a learned potential, and not DFT (99 atoms): 17 s on one shared H100.", "rev-vdW-DF2 force constants of an adsorbate by finite differences in our DFT code, 2 runs (99 atoms): 444 to 2,500 s each on 16 vCPUs (AMD EPYC, Intel Xeon)."]}